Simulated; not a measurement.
{"formula": "Ag2In2TeSe3", "space_group": "C2", "property": "surface energy and band edges", "of": {"face": "(2 0 -1)", "terminations": ["Ag, with Se at 0.56 Å beneath it as cut", "Se, with In at 0.60 Å beneath it as cut"]}, "method": {"name": "r²SCAN+rVV10 on a slab", "program": "dft"}, "notes": ["The cut breaks 4.8 Ag–Se (2.64 to 2.66 Å), 2.4 Ag–Te (2.77 Å) and 2.4 In–Se (2.60 Å) bonds per nm², for the two new faces together.", "The slab's two sides differ, so its energy and stress are their means, and any pair of numbers is in the order of the terminations.", "The slab is bare and stoichiometric. A learned potential (PET-OMat) chose its cut and starting positions, from which r²SCAN+rVV10 relaxed it, with its middle held.", "The values leave out spin–orbit coupling.", "The remaining notes are on the crystal's structure and ground state.", "r²SCAN+rVV10 puts Cu's and Ag's filled d levels too high, so such a compound's gap is typically 0.6 to 1.1 eV too narrow, and can close."], "caution": "Some of these results are doubtful; see the notes after them.", "structure": {"cell": {"a": 13.485, "b": 6.165, "c": 6.248, "beta": 116.81}, "sites": [["Ag", "4c", 0.1331, 0, 0.8679], ["In", "4c", 0.1272, 0.5196, 0.3848], ["Te", "2a", 0, 0.2526, 0], ["Se", "2b", 0, 0.7603, 0.5], ["Se", "4c", 0.2507, 0.2659, 0.7412]], "relaxed_in": "r²SCAN+rVV10", "starting_structure": "a calculated one from the Open Quantum Materials Database", "slab": {"atoms": 32, "thickness_A": 22.1, "surface_cell": {"a": 6.17, "b": 7.48, "gamma": 65.7}}}, "values": {"mean_surface_energy_J_per_m2": null, "ionisation_energy_eV": null, "electron_affinity_eV": null}, "ground_state": {"method": "r²SCAN+rVV10", "program": "dft", "energy_above_hull_meV_per_atom": 8, "magnetic_order": "none"}, "notes_on_the_results": {"notes": ["More than 3.5 Å below the face, neighbouring atoms move 0.5 Å against each other as the slab relaxes, so it may no longer be a piece of this crystal. So its figures are unreliable, and none is given as a value."], "on_the_method": {"known_error": "None applies, since it gives no value."}}, "run_times": {"this_property": ["The learned potential PET-OMat, first guess at the structure, which DFT may not use (8 atoms): 11 s on 4 vCPUs (Intel Xeon).", "The learned potential PET-OMat, screening and relaxations of candidate slabs, 3 runs (at most 128 atoms): from 55 s (1 face) to 4.7 min (15 faces) on 16 vCPUs, summing to 6.8 min.", "r²SCAN+rVV10 single point, 14 runs (cell with vacuum): from 22 s (24 atoms, 9 k-points) to 65 s (32 atoms, 20 k-points) on 16 vCPUs (AMD EPYC), summing to 10 min.", "r²SCAN+rVV10 single point, 4 runs: from 40 s (8 atoms, 140 k-points) to 1.7 min (24 atoms, 20 k-points, cell with vacuum) on 4 vCPUs, summing to 4.4 min.", "r²SCAN+rVV10 relaxation in a fixed cell (24 atoms, 12 k-points, cell with vacuum, 7 steps): 1.8 min on 4 vCPUs (AMD EPYC 9R45).", "r²SCAN+rVV10 relaxation in a fixed cell, 7 runs (12 k-points, cell with vacuum): from 52 s (24 atoms, 6 steps) to 84 s (32 atoms, 7 steps) on 16 vCPUs (AMD EPYC), summing to 7.2 min.", "r²SCAN+rVV10 single point with band energies, 4 runs (32 atoms, 20 k-points, bands at 20 k-points, cell with vacuum): 68 to 84 s each on 16 vCPUs (AMD EPYC), summing to 5.0 min.", "r²SCAN+rVV10 single point with band energies (8 atoms, 75 k-points, bands at 1 k-point): 14 s on 4 vCPUs (AMD EPYC).", "HSE06 single point with band energies (8 atoms, 75 k-points, bands at 1 k-point): 39 s on 16 vCPUs (AMD EPYC).", "HSE06 single point, 4 runs: from 1.7 min (8 atoms, 75 k-points) to 14 min (24 atoms, 9 k-points, cell with vacuum) on 16 vCPUs (AMD EPYC), summing to 41 min.", "Together these used 19 vCPU-hours.", "These runs were for 4 cuts of its faces together."]}}